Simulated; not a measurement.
{"formula": "Hf4ZnC2", "space_group": "Cmcm", "property": "orbital make-up of the electronic states", "method": {"name": "r²SCAN, with Löwdin's projections of the states", "program": "our DFT code", "known_error": "In our tests on 61 crystals, our DFT code and VASP agreed within 0.05 eV on a centre and 1 point on a share nine times in ten, but another choice of orbitals often changes a share by 10 to 60% of itself, and typically moves a centre by 0.1 eV, or by 0.3 for an early metal's d and 0.7 for a metal's p."}, "notes": ["Our DFT code projects the states on free atoms' orbitals, made orthogonal by Löwdin's method, and our own script averages over energy, so counts and shares are approximate.", "A shell's centre is the mean energy of the middle 80% of its filled states, over all its element's atoms, and its marks are the means around their 10% and 90% points. Its count includes its share of the bonds, so a formally empty shell has one too.", "In our tests against measurement (in arXiv:1505.05245 and arXiv:2007.11150), r²SCAN put the d states of Zn and Cd 1.6 to 3.2 eV too high.", "Energies are from the Fermi level, and states are counted down to −17 eV. A shell may have gaps between its marks, so its centre is a mean and needn't be a level. Weight in a distant band can pull a mark far out, and the centre too.", "Densities of states are of both spins, and are converged to about 5%, except beside narrow peaks and in dips. Those at the Fermi level are averaged over about 0.1 eV, so beside a steep edge they take in its tail.", "The rest of the states lies in shells that aren't named, such as most elements' outer s, or in no orbital, as between the atoms. Most metals' empty p shells aren't projected on, so their neighbours' counts and shares take in part of that weight.", "These states are calculated without spin–orbit coupling, which would split Hf 5d."], "values": {"filled_shells": {"Hf 5d": {"electrons_per_atom": 3.0, "centre_eV": -2.45, "lower_mark_eV": null, "upper_mark_eV": -0.5}, "Zn 3d": {"electrons_per_atom": 9.9, "centre_eV": -7.34, "lower_mark_eV": -7.5, "upper_mark_eV": -7.2}, "C 2p": {"electrons_per_atom": 3.4, "centre_eV": -3.21, "lower_mark_eV": -5.0, "upper_mark_eV": -1.8}}, "states_at_the_fermi_level_per_eV_per_atom": 0.38, "mean_states_per_eV_per_atom_in_ranges_from_the_fermi_level": {"−1.5 to 0 eV": 0.61, "−0.3 to 0 eV": 0.36, "0 to 0.3 eV": 0.41, "0 to 1.5 eV": 0.35}, "shares_at_the_fermi_level_percent": {"Hf 5d": 83, "C 2p": 7, "Zn 3d": 1, "the rest": 9}, "states_at_the_fermi_level_per_eV_per_atom_of_its_element": {"Hf 5d": 0.55, "Zn 3d": 0.026, "C 2p": 0.092}}, "structure": {"cell": {"a": 3.364, "b": 11.14, "c": 11.698}, "sites": [["Hf", "4a", 0, 0, 0], ["Hf", "4c", 0, 0.4256, 0.25], ["Hf", "8f", 0, 0.2613, 0.6081], ["Zn", "4c", 0, 0.1119, 0.25], ["C", "8f", 0, 0.364, 0.0591]], "relaxed_in": "r²SCAN", "starting_structure": "a calculated one from the Alexandria database"}, "ground_state": {"method": "r²SCAN", "program": "our DFT code", "energy_above_hull_meV_per_atom": 32, "magnetic_order": "none"}, "notes_on_the_results": {"notes": ["Part of Hf 5d lies far down, among the s bands, which pull its lower mark down to −7.4 eV, so that isn't given as a value.", "Within 1.5 eV of the Fermi level the density of states, per eV and atom and averaged over about 0.1 eV, is highest (0.89) at −1.05 eV. It stays above half of that from −1.73 to −0.38 eV, which reaches beyond those 1.5 eV. Within 1.5 eV of the Fermi level it is lowest (0.28) at +0.90 eV."]}, "run_times": {"this_property": ["Our DFT code, r²SCAN single point with density of states (14 atoms, 363 k-points, 2,400-point k-mesh for the density of states): 63 s on 16 vCPUs (AMD EPYC)."]}}